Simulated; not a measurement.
{"series": "Mg in the voids of amorphous W–N", "what_changes": "the share of N", "about": "These values are gathered from the members' own records, and the series may have further members that aren't given here. A pair of members is compared in the methods that have both. The methods disagree on it if two put it in opposite orders, each by more than any stated margin, and it's otherwise too close to tell if one is within that margin. Signs are counted likewise. A percentage is null where the mean size is within the margin. Agreement between methods doesn't show that they're right.", "quantities": [{"quantity": "the mean solution energy of an extra atom that was put into a void, against its element, in eV", "methods_and_checks": ["Plane-wave PAW DFT, on paths that a learned potential proposed, in cells of 100 to 120 atoms that learned potentials quenched. The other methods are single points on them, and PBEsol's and RPBE's are scaled to their own volumes. This missed its check. It rests on three loose measurements of Cu's activation energy, with a mark of 25% on average. The last probably includes the energy of solution, and our mean top over the element is 58% under it. We found no value that we could use for amorphous Ta–N, Ta–Si–N, Ti–Si–N, W–N or a carbide. In 32 scored cases in metallic glasses the same barrier was on average 53% off, and too low in all. So these single hops' barriers and rates shouldn't be taken for those of long-range diffusion. No solution energy was checked. Sites differ, so in nitrides and carbides a case's mean solution energy has a standard error of about 0.24 eV (34% of its typical size), and its mean barrier one of 0.23 eV (18%). In other hosts those are 0.16 eV (26%) and 0.18 eV (16%)."]}, {"quantity": "the mean barrier of the lowest single hop that was found from where it came to rest, in eV", "methods_and_checks": ["Plane-wave PAW DFT, on paths that a learned potential proposed, in cells of 100 to 120 atoms that learned potentials quenched. The other methods are single points on them, and PBEsol's and RPBE's are scaled to their own volumes. This missed its check. It rests on three loose measurements of Cu's activation energy, with a mark of 25% on average. The last probably includes the energy of solution, and our mean top over the element is 58% under it. We found no value that we could use for amorphous Ta–N, Ta–Si–N, Ti–Si–N, W–N or a carbide. In 32 scored cases in metallic glasses the same barrier was on average 53% off, and too low in all. So these single hops' barriers and rates shouldn't be taken for those of long-range diffusion. No solution energy was checked. Sites differ, so in nitrides and carbides a case's mean solution energy has a standard error of about 0.24 eV (34% of its typical size), and its mean barrier one of 0.23 eV (18%). In other hosts those are 0.16 eV (26%) and 0.18 eV (16%)."], "members": [{"member": "amorphous W₄N", "note": "In 1 of 6 places it took a host atom's site. Its record has doubts on 1 of 6 places.", "r²SCAN": 1.33, "PBEsol": 1.23, "RPBE": 1.16}, {"member": "amorphous W₂N", "note": "Its record has doubts on 2 of 6 places.", "r²SCAN": 1.74, "PBEsol": 1.72, "RPBE": 1.52}, {"member": "amorphous WN", "note": "Its record has doubts on 3 of 6 places.", "r²SCAN": 1.76, "PBEsol": 1.7, "RPBE": 1.64}], "agreement": {"margin": 0.05, "all methods": {"on_each_member's_sign": {"agree": 3, "disagree": 0}, "on_each_pair's_order": {"agree": 2, "disagree": 0, "too_close_to_tell": 1}}, "PBEsol against r²SCAN": {"on_each_member's_sign": {"agree": 3, "disagree": 0}, "on_each_pair's_order": {"agree": 2, "disagree": 0, "too_close_to_tell": 1}, "mean_difference": -0.06, "mean_absolute_difference_as_percent_of_the_mean_size": 3.7, "mean_absolute_difference_in_changes_between_members_as_percent_of_their_mean_size": 18.6}, "RPBE against r²SCAN": {"on_each_member's_sign": {"agree": 3, "disagree": 0}, "on_each_pair's_order": {"agree": 2, "disagree": 0, "too_close_to_tell": 1}, "mean_difference": -0.17, "mean_absolute_difference_as_percent_of_the_mean_size": 10.6, "mean_absolute_difference_in_changes_between_members_as_percent_of_their_mean_size": 23.3}}}, {"quantity": "the mean energy at that hop's top, against the guest's element, in eV", "methods_and_checks": ["Plane-wave PAW DFT, on paths that a learned potential proposed, in cells of 100 to 120 atoms that learned potentials quenched. The other methods are single points on them, and PBEsol's and RPBE's are scaled to their own volumes. This missed its check. It rests on three loose measurements of Cu's activation energy, with a mark of 25% on average. The last probably includes the energy of solution, and our mean top over the element is 58% under it. We found no value that we could use for amorphous Ta–N, Ta–Si–N, Ti–Si–N, W–N or a carbide. In 32 scored cases in metallic glasses the same barrier was on average 53% off, and too low in all. So these single hops' barriers and rates shouldn't be taken for those of long-range diffusion. No solution energy was checked. Sites differ, so in nitrides and carbides a case's mean solution energy has a standard error of about 0.24 eV (34% of its typical size), and its mean barrier one of 0.23 eV (18%). In other hosts those are 0.16 eV (26%) and 0.18 eV (16%)."], "members": [{"member": "amorphous W₄N", "note": "In 1 of 6 places it took a host atom's site. Its record has doubts on 1 of 6 places.", "r²SCAN": 2.63, "PBEsol": 2.51, "RPBE": 2.51}, {"member": "amorphous W₂N"}, {"member": "amorphous WN", "note": "Its record has doubts on 3 of 6 places.", "r²SCAN": 0.47, "PBEsol": 0.31, "RPBE": 0.75}]}]}